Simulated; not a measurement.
{"formula": "AgCrSe2", "space_group": "R3m", "property": "electric field gradients and quadrupole couplings", "method": {"name": "r²SCAN", "program": "dft", "known_error": "In our tests on 74 crystals, none a known magnet or with a U, 83 quadrupole couplings lay typically 10% from the measured ones, but small ones can be far off, and in four salts with nearly degenerate d orbitals Fe's Mössbauer splittings were mostly 1.6 to 3 times too large."}, "notes": ["The gradients are for atoms at rest. Vzz is the tensor's principal value of largest size. A coupling is the size of eQVzz/h, for the isotope's tabulated quadrupole moment Q (Stone, IAEA, INDC(NDS)-0833, 2021). A site's number counts its element's sites in the structure's order.", "The gradients are those of the magnetic state, whose order, uneven filling of the orbitals or slight distortion can give a site a gradient or an asymmetry that the structure's symmetry forbids. Where it makes a site's atoms differ, the largest is given. An NQR line leaves out the hyperfine field of that order, which would split it.", "The remaining notes are on the crystal's structure and ground state.", "A crystal with this formula and space group has been made, but this one began from another, predicted structure, and needn't have the same arrangement of atoms.", "r²SCAN can choose the wrong magnetic order, or give one to a crystal that really has none."], "caution": "The crystal's structure or ground state is in some doubt; see the notes after the results.", "values": {"sites": {"Ag": {"Vzz_1e21_V_per_m2": -3.85, "asymmetry": 0.0}, "Cr": {"Vzz_1e21_V_per_m2": 0.91, "asymmetry": 0.0, "Vzz_axis": "along c", "isotope": "53Cr", "quadrupole_coupling_size_MHz": 3.3, "highest_NQR_line_MHz": 1.65}, "Se1": {"Vzz_1e21_V_per_m2": 2.46, "asymmetry": 0.0}, "Se2": {"Vzz_1e21_V_per_m2": 0.22, "asymmetry": 0.0}}}, "structure": {"cell": {"a": 3.708, "c": 20.173}, "sites": [["Ag", "3a", 0, 0, 0], ["Cr", "3a", 0, 0, 0.1649], ["Se", "3a", 0, 0, 0.5681], ["Se", "3a", 0, 0, 0.7625]], "relaxed_in": "r²SCAN", "starting_structure": "a calculated one from the Alexandria database"}, "ground_state": {"method": "r²SCAN", "program": "dft", "energy_above_hull_meV_per_atom": 44, "magnetic_order": "ferromagnetic"}, "notes_on_the_results": {"notes": ["By Löwdin's projections, Cr's d orbitals hold 4.73 electrons, and dxy + dx²−y² − (dxz + dyz)/2 − dz² is +0.02, with z along the axis of Vzz. These counts move charge from anions to cations, so they compare only between sites with like neighbours, and to about 0.03 electron. A positive imbalance makes Vzz more positive, but uneven p orbitals, which aren't counted, often outweigh it.", "The remaining notes are on the crystal's structure and ground state.", "The crystal lies 44 meV per atom above another structure of this formula, a measured one (COD 9012117) in space group R3m too but with its atoms arranged differently.", "Without a U, the gap in r²SCAN of a compound with moments on an open d shell can be several times too narrow."]}, "run_times": {"this_property": ["r²SCAN single point with electric field gradients (4 atoms, 512 k-points, spin-polarised): 32 s on 4 vCPUs (AMD EPYC).", "r²SCAN single point (4 atoms, 512 k-points, spin-polarised): 38 s on 4 vCPUs (AMD EPYC).", "Together these used 4.7 vCPU-minutes."]}}